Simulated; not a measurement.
{"formula": "MnSb2O6", "space_group": "P4_2/mnm", "property": "electric field gradients and quadrupole couplings", "method": {"name": "r²SCAN+U (U = 1.7 eV on Mn)", "program": "dft", "known_error": "In our tests on 74 crystals, none a known magnet or with a U, 83 quadrupole couplings lay typically 10% from the measured ones, but small ones can be far off, and in four salts with nearly degenerate d orbitals Fe's Mössbauer splittings were mostly 1.6 to 3 times too large."}, "notes": ["The gradients are for atoms at rest. Vzz is the tensor's principal value of largest size. A coupling is the size of eQVzz/h, for the isotope's tabulated quadrupole moment Q (Stone, IAEA, INDC(NDS)-0833, 2021). A site's number counts its element's sites in the structure's order.", "Spin–orbit coupling is left out, which can move the gradients at and beside Sb. In our tests it moved some heavy elements' by next to nothing, and Bi's in Bi₂Se₃ by over half.", "The gradients are those of the magnetic state, whose order, uneven filling of the orbitals or slight distortion can give a site a gradient or an asymmetry that the structure's symmetry forbids. Where it makes a site's atoms differ, the largest is given. An NQR line leaves out the hyperfine field of that order, which would split it.", "The remaining notes are on the crystal's structure and ground state.", "In our tests on oxides of divalent Mn or Ni, the gap in r²SCAN with a U was mostly too narrow, by up to 1.8 eV.", "r²SCAN+U can choose the wrong magnetic order, or give one to a crystal that really has none."], "caution": "Some of these results are doubtful; see the notes after them.", "values": {"sites": {"Mn": {"Vzz_1e21_V_per_m2": 2.42, "asymmetry": 0.55, "isotope": "55Mn", "quadrupole_coupling_size_MHz": 19.3, "highest_NQR_line_MHz": 5.51}, "Sb": {"Vzz_1e21_V_per_m2": -3.73, "asymmetry": 0.23, "Vzz_axis": "along c", "isotope": "121Sb", "quadrupole_coupling_size_MHz": 49.0, "highest_NQR_line_MHz": 14.5}, "O1": {"Vzz_1e21_V_per_m2": -10.4, "asymmetry": 0.94, "isotope": "17O", "quadrupole_coupling_size_MHz": 6.47, "highest_NQR_line_MHz": 1.73}, "O2": {"Vzz_1e21_V_per_m2": 12.0, "asymmetry": 0.85, "isotope": "17O", "quadrupole_coupling_size_MHz": 7.45, "highest_NQR_line_MHz": 2.02}}}, "structure": {"cell": {"a": 4.732, "c": 9.423}, "sites": [["Mn", "2a", 0, 0, 0], ["Sb", "4e", 0, 0, 0.3323], ["O", "4f", 0.3151, 0.3151, 0], ["O", "8j", 0.2979, 0.2979, 0.3228]], "relaxed_in": "r²SCAN+U (U = 1.7 eV on Mn)", "starting_structure": "a calculated one from the Alexandria database"}, "ground_state": {"method": "r²SCAN+U", "program": "dft", "energy_above_hull_meV_per_atom": 9, "magnetic_order": "antiferromagnetic"}, "notes_on_the_results": {"notes": ["By Löwdin's projections, Sb's p orbital along the axis of Vzz holds 0.58 electrons, and the two across it 0.58 each on average. These counts move charge from anions to cations, so they compare only between sites with like neighbours, and to about 0.03 electron. In our tests an imbalance of under 0.2 electron followed the gradient poorly.", "Where the asymmetry is near 1, Vzz's sign and axis say little.", "The remaining notes are on the crystal's structure and ground state.", "The crystal lies 9 meV per atom above another structure of this formula, a measured one (COD 1530956) in space group P321.", "The electrons with a U may settle in several states, and this is the lowest that a search found in this cell.", "The ground state's band edges weren't searched for again with spin–orbit coupling, so its gap with that may be too wide."]}, "run_times": {"this_property": ["r²SCAN+U single point with electric field gradients (36 atoms, 216 k-points, spin-polarised): 1.8 min on 16 vCPUs (Intel Xeon).", "r²SCAN+U single point (36 atoms, 216 k-points, spin-polarised): 3.0 min on 16 vCPUs (Intel Xeon).", "Together these used 78 vCPU-minutes."]}}